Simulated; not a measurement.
{"formula": "LiAsF6", "space_group": "R-3", "property": "refractive index and optical absorption", "method": {"name": "r²SCAN by independent particles, moved to HSE06's gap, without excitons, local fields, phonons or spin–orbit coupling", "program": "dft", "known_error": "In our tests on 54 crystals with direct gaps over 1.2 eV, it missed the refractive index measured below the gap by 3% on average, while Abbe numbers were about a quarter too high, and absorption near the edge was often only half the measured."}, "notes": ["The onsets rest on HSE06's gap, which is too narrow in such halides, and leave out excitons, which lower a real edge and so take back part of that error. In our tests on five, that gap lay from 1.5 eV under the measured edge of absorption to 0.3 above it.", "The remaining notes are on the crystal's structure and ground state.", "The gap of a halide in r²SCAN is typically 25 to 35% too narrow, by our tests."], "values": {"refractive_index_at_long_wavelengths": 1.41, "electronic_permittivity": 2.0, "refractive_index_at_589_nm": 1.42, "birefringence_at_long_wavelengths": 0.0, "birefringence_at_589_nm": 0.0, "abbe_number": 110, "onset_of_direct_absorption_at_1_per_μm_eV": 8.74, "onset_above_band_gap_eV": 0.36, "onset_of_direct_absorption_at_10_per_μm_eV": 8.96, "direct_absorption_at_589_nm_per_μm": 0, "efficiency_of_an_ideal_solar_cell_0.5_μm_thick_by_direct_absorption_percent": 0.0}, "structure": {"cell": {"a": 4.943, "c": 13.069}, "sites": [["Li", "3a", 0, 0, 0], ["As", "3b", 0, 0, 0.5], ["F", "18f", 0.0289, 0.4009, 0.2435]], "relaxed_in": "r²SCAN", "starting_structure": "a calculated one from the Materials Project"}, "ground_state": {"method": "r²SCAN", "program": "dft", "energy_above_hull_meV_per_atom": 0, "magnetic_order": "none"}, "notes_on_the_results": {"notes": ["Every transition is moved up by 1.65 eV, which makes the least direct gap 8.39 eV, as in HSE06. That is also its band gap, to within 0.02 eV.", "The transition across r²SCAN's least direct gap, at Γ, is forbidden or nearly so: its Kane energy 2|p|²/m is under 0.01 eV. The first transition at that point whose mean Kane energy is 1 eV or more lies 0.42 eV higher.", "Direct absorption that is under 1 per μm, but can still matter in a thick piece, begins at the least direct gap of 8.39 eV.", "The polarisations' onsets lie close together: their spread, from where one reaches 1 per μm to where all do, is 0.03 eV.", "Up to 15 eV, the mean ε₂, smoothed, has peaks of 1.6 at 9.8 eV and 4.3 at 13.8 eV."]}, "run_times": {"this_property": ["HSE06 single point with band energies (8 atoms, 4×4×4 k-mesh, bands at 2 k-points): 8 s on 16 vCPUs (AMD EPYC).", "r²SCAN single point with independent-particle optics, 2 runs (8 atoms, 6×6×6 k-mesh): 7 s (1 k-point for the optics, 17 empty bands) and 2.5 min (25 empty bands) on 4 vCPUs (AMD EPYC).", "Together these used 13 vCPU-minutes."]}}